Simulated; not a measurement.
{"formula": "LaPt5", "space_group": "P6/mmm", "property": "surface energy and work function", "of": {"face": "(1 0 -1 0)", "termination": "half a plane of LaPt, with Pt at 1.57 Å beneath it as cut"}, "method": {"name": "r²SCAN on a slab", "program": "dft", "known_error": "In our r²SCAN tests, work functions were 0.2 eV too low on average and up to 0.7 (37 faces of 16 crystals), and five elements' mean surface energies within 21% of measurement; compounds' are untested."}, "notes": ["The surface stress is rough: in our test on one face of a metal, it went from 0.8 to 1.9 N/m with the mesh and the thickness.", "The cut leaves half of one plane on each side, and a face that ends in a whole plane can have very different values.", "The cut breaks 37.7 La–Pt (3.13 to 3.49 Å) and 21.0 Pt–Pt (2.70 to 3.13 Å) bonds per nm², for the two new faces together.", "The slab is bare and stoichiometric. A learned potential (PET-OMat) chose its cut and starting positions, from which r²SCAN relaxed it. A reconstruction may have been missed, and no other thickness was tried.", "The values leave out spin–orbit coupling."], "values": {"surface_energy_J_per_m2": 1.82, "work_function_eV": 3.25, "tensile_surface_stress_averaged_over_directions_N_per_m": 0.7, "outer_atoms_move_out_from_slab_middle_A": {"La": -0.39, "Pt": -0.13}}, "structure": {"cell": {"a": 5.424, "c": 4.398}, "sites": [["La", "1a", 0, 0, 0], ["Pt", "2c", "1/3", "2/3", 0], ["Pt", "3g", 0.5, 0, 0.5]], "relaxed_in": "r²SCAN", "starting_structure": "a measured one from the Crystallography Open Database", "slab": {"atoms": 36, "thickness_A": 14.1, "surface_cell": {"a": 5.42, "b": 8.8, "gamma": 90.0}}}, "ground_state": {"method": "r²SCAN", "program": "dft", "energy_above_hull_meV_per_atom": 0, "magnetic_order": "none"}, "notes_on_the_results": {"notes": ["Another cut of this face gives 1.71 J/m², as the mean of its two sides."]}, "run_times": {"this_property": ["The learned potential PET-OMat, first guess at the structure, which DFT may not use (6 atoms): 7 s on 4 vCPUs (AMD EPYC).", "The learned potential PET-OMat, screening and relaxations of candidate slabs, 4 runs (at most 112 atoms): from 45 s (1 face) to 2.8 min (12 faces) on 16 vCPUs, summing to 5.2 min.", "r²SCAN relaxation in a fixed cell, 6 runs (cell with vacuum): from 27 s (24 atoms, 49 k-points, 5 steps) to 3.6 min (60 atoms, 21 k-points, 7 steps) on 16 vCPUs (AMD EPYC), summing to 10 min.", "r²SCAN single point, 7 runs: from 21 s (24 atoms, 100 k-points, cell with vacuum) to 2.8 min (60 atoms, 48 k-points, cell with vacuum) on 16 vCPUs (AMD EPYC), summing to 9.6 min.", "r²SCAN single point (6 atoms, 2,100 k-points): 60 s on 4 vCPUs (AMD EPYC).", "r²SCAN single point, 4 runs: from 23 s (6 atoms, 1,500 k-points) to 78 s (12 atoms, 980 k-points) on 4 vCPUs (Intel Xeon), summing to 3.6 min.", "Together these used 6.9 vCPU-hours.", "These runs were for 6 cuts of its faces together."]}}